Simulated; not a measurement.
{"formula": "Ag5Zn2Ga5", "space_group": "C2/m", "property": "Bader charges", "method": {"name": "r²SCAN, with Bader's analysis of the density", "program": "our DFT code", "known_error": "In our tests on over 100 crystals, our DFT code's and VASP's mean charges of an element differed by 0.01 e in the median, and by about 0.3 e at most, in perchlorates, where our DFT code's match a calculation with all the electrons."}, "notes": ["Sites are numbered by element in the order of the structure's list, and are given only where an element's atoms differ by 0.05 e or more.", "A Bader charge is not an oxidation state: in a salt it's usually smaller, and in an alloy it also counts how the atoms share the space.", "Our own script averages the atoms' charges, and gives any maximum of the density on a bond between two like atoms of a non-metal or metalloid to those atoms.", "Electrons between the atoms, as in an electride, count as an atom's unless the density has a maximum there."], "structure": {"cell": {"a": 11.847, "b": 4.618, "c": 7.971, "beta": 105.59}, "sites": [["Ag", "2a", 0, 0, 0], ["Ag", "4i", 0.2048, 0, 0.8889], ["Ag", "4i", 0.2346, 0, 0.265], ["Zn", "4i", 0.0231, 0, 0.3476], ["Ga", "2d", 0, 0.5, 0.5], ["Ga", "4i", 0.3092, 0, 0.6138], ["Ga", "4i", 0.4279, 0, 0.1197]], "relaxed_in": "r²SCAN", "starting_structure": "a calculated one from the Alexandria database"}, "values": {"mean_charges_e": {"Ag": -0.22, "Zn": 0.19, "Ga": 0.14}, "charges_of_unlike_sites_e": {"Ag1": -0.24, "Ag2": -0.15, "Ag3": -0.28, "Ga1": -0.13, "Ga2": 0.24, "Ga3": 0.19}, "mean_basin_volumes_Å3": {"Ag": 18.5, "Zn": 15.6, "Ga": 17.2}}, "ground_state": {"method": "r²SCAN", "program": "our DFT code", "energy_above_hull_meV_per_atom": 79, "magnetic_order": "none"}, "run_times": {"this_property": ["Our DFT code, r²SCAN single point with Bader charges (12 atoms, 480 k-points): 13 s on 16 vCPUs (AMD EPYC)."]}}